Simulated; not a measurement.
{"formula": "Sr2CoCuP2", "space_group": "P-6m2", "property": "magnetic moments under pressure", "method": {"name": "r²SCAN, from cells of slightly less and more volume with the shape and atoms relaxed, at 0 K", "program": "dft", "known_error": "In our tests of r²SCAN on three strongly magnetic metals, the net moment's fall with pressure was within 12% of the measured one in two of them, but three times too small in YFe₂, and in 29 crystals whose d ln m/d ln V was 1 or more, another meta-GGA found no magnetic order in half, and typically differed by a factor of two in the rest."}, "notes": ["The remaining notes are on the crystal's structure and ground state.", "r²SCAN puts the magnetic metals Cr, Fe and Co too low in energy beside many of their compounds, so one that has been made can seem unstable, most of all where that element is among its competing phases.", "r²SCAN can give a metal moments that are too large, or that the real one lacks, and can choose the wrong order."], "caution": "The crystal's structure or ground state is in some doubt; see the notes after the results.", "structure": {"cell": {"a": 4.074, "c": 8.673}, "sites": [["Sr", "2g", 0, 0, 0.2527], ["Co", "1c", "1/3", "2/3", 0], ["Cu", "1f", "2/3", "1/3", 0.5], ["P", "1d", "1/3", "2/3", 0.5], ["P", "1e", "2/3", "1/3", 0]], "relaxed_in": "r²SCAN", "starting_structure": "a calculated one from the Open Quantum Materials Database"}, "values": {"log_moment_slope_with_log_volume": 0.57, "hydrostatic_bulk_modulus_GPa": 67.5}, "ground_state": {"method": "r²SCAN", "program": "dft", "energy_above_hull_meV_per_atom": 84, "magnetic_order": "antiferromagnetic"}, "notes_on_the_results": {"notes": ["With 2% less and more volume (steps of 0.02 in ln V), and the shape and atoms relaxed, in the same magnetic order, the pressure changes by +1.41 and −1.29 GPa, which is a bulk modulus of 67.5 GPa. Each 1% of volume changes a by 0.29% and c by 0.42%.", "The integral of the spin density's size, which is 0.33 μB per atom, changes by −1.18% when squeezed and by +1.11% when stretched, so d ln m/d ln V is 0.57.", "The remaining notes are on the crystal's structure and ground state.", "In its magnetic order, a distortion strains the crystal by up to 0.2% and shifts atoms by up to 0.07 Å, which is averaged out in the structure that is given.", "The ground state's bands, in r²SCAN, touch or overlap only slightly, and that functional can close a real gap."]}, "run_times": {"this_property": ["r²SCAN relaxation in a fixed cell, 6 runs (24 atoms, 200 k-points, spin-polarised): from 2.4 min (2 steps) to 7.6 min (4 steps) on 16 vCPUs (Intel Xeon), summing to 26 min."]}}